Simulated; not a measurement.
{"series": "A molecule breaks one of a surface atom's bonds (the etchant: HF; the proton's relay: H₂O; the surface: β-Si₃N₄(0001) with 6.0 NH₂ and 6.0 NH per nm²; the site: 1; the atom's end groups at first: F; the reacting element: Zr; the kind of bond: one to the solid; the earlier steps' gas: HF)", "what_changes": "the number of earlier steps on that atom", "about": "These values are gathered from the members' own records, and the series may have further members that aren't given here. A pair of members is compared in the methods that have both. The methods disagree on it if two put it in opposite orders, each by more than any stated margin, and it's otherwise too close to tell if one is within that margin. Signs are counted likewise. A percentage is null where the mean size is within the margin. Agreement between methods doesn't show that they're right.", "quantities": [{"quantity": "the barrier from the lowest earlier minimum on the surface to the saddle, in eV", "methods_and_checks": [{"for": ["0, (*N)₂(*NH)ZrF, bond to *NH (a back bond)", "2, (*N)ZrF₃, bond to *N (a back bond)"], "about": "Plane-wave PAW DFT on slabs in VASP 6.6.1, with no zero-point terms. A learned potential proposed the structures, r²SCAN+rVV10 converged them, and any other method is a single point on those. Where 17 saddles from the same search were set against experiments, mostly for small molecules on silicon and metals, r²SCAN+rVV10's energy from the gas was off by 0.38 eV on average (70% of their mean size), and too low in 16. Against seven measured activation energies of eliminations from silanes, halodisilanes and germanes in the gas, r²SCAN+rVV10 with zero-point terms was off by 0.18 eV on average (8%), and missed our mark on the changes between like reactions (0.28 eV off, or about 100% of their mean size). On those molecules ωB97M-V (7%) and CCSD(T) (5%) met our marks. The highest step of one atom's removal didn't predict the measured activation energies of eight whole etches of Si and SiO₂, and missed our mark. Three of those, all by halogens or their atoms, had a stage for which no path to a stable product was found, and the other five were off by 0.8 eV on average (about 80%). These checks, and any counts of repeated searches, are from calculations in our DFT code, another code. The quickest 26 of 28 steps that were searched afresh in both codes had the same sort of outcome, though in one a search found only a part of the path. Their r²SCAN+rVV10 barriers and other energies differed by a mean 0.018 eV (under 2%), and by at most 0.05 eV but for two reaction energies (0.13 and 0.28 eV), whose searches probably found different products. The other 2 weren't compared. RPBE has no dispersion term, so can put a state that dispersion binds, as it does a large adsorbed molecule, far too high. The methods' agreement is therefore also counted without it. A value “on a cluster” is a hybrid's on the slab, corrected to the named method on a cluster that is cut from it, and so isn't independent of that hybrid's."}, {"for": ["1, (*N)₂ZrF₂, bond to *N (a back bond)"], "about": "Plane-wave PAW DFT on slabs in VASP 6.6.1, with no zero-point terms. A learned potential proposed the structures, r²SCAN+rVV10 converged them, and any other method is a single point on those. Where 17 saddles from the same search were set against experiments, mostly for small molecules on silicon and metals, r²SCAN+rVV10's energy from the gas was off by 0.38 eV on average (70% of their mean size), and too low in 16. Against seven measured activation energies of eliminations from silanes, halodisilanes and germanes in the gas, r²SCAN+rVV10 with zero-point terms was off by 0.18 eV on average (8%), and missed our mark on the changes between like reactions (0.28 eV off, or about 100% of their mean size). On those molecules ωB97M-V (7%) and CCSD(T) (5%) met our marks. The highest step of one atom's removal didn't predict the measured activation energies of eight whole etches of Si and SiO₂, and missed our mark. Three of those, all by halogens or their atoms, had a stage for which no path to a stable product was found, and the other five were off by 0.8 eV on average (about 80%). These checks, and any counts of repeated searches, are from calculations in our DFT code, another code. The quickest 26 of 28 steps that were searched afresh in both codes had the same sort of outcome, though in one a search found only a part of the path. Their r²SCAN+rVV10 barriers and other energies differed by a mean 0.018 eV (under 2%), and by at most 0.05 eV but for two reaction energies (0.13 and 0.28 eV), whose searches probably found different products. The other 2 weren't compared. RPBE has no dispersion term, so can put a state that dispersion binds, as it does a large adsorbed molecule, far too high. The methods' agreement is therefore also counted without it."}], "members": [{"member": "0, (*N)₂(*NH)ZrF, bond to *NH (a back bond)", "note": "Its own record lists a doubt. The bond may stay as a dative one, so this is an addition across it. In its adsorbed complex a proton is shared or has passed to a base.", "r²SCAN+rVV10": 0.51, "HSE06-D3(BJ)": 0.57, "rev-vdW-DF2": 0.6, "RPBE": 0.87, "ωB97M-V on a cluster": 0.51}, {"member": "1, (*N)₂ZrF₂, bond to *N (a back bond)", "note": "The path rises with no saddle. In its adsorbed complex a proton is shared or has passed to a base."}, {"member": "2, (*N)ZrF₃, bond to *N (a back bond)", "note": "Its own record lists a doubt.", "r²SCAN+rVV10": 1.05, "HSE06-D3(BJ)": 1.1, "rev-vdW-DF2": 1.02, "RPBE": 1.12, "ωB97M-V on a cluster": 1.15}], "agreement": {"margin": 0.03, "all methods but RPBE and ωB97M-V on a cluster": {"on_each_member's_sign": {"agree": 2, "disagree": 0}, "on_each_pair's_order": {"agree": 1, "disagree": 0}}, "all methods": {"on_each_member's_sign": {"agree": 2, "disagree": 0}, "on_each_pair's_order": {"agree": 1, "disagree": 0}}, "HSE06-D3(BJ) against r²SCAN+rVV10": {"on_each_member's_sign": {"agree": 2, "disagree": 0}, "on_each_pair's_order": {"agree": 1, "disagree": 0}, "mean_difference": 0.055, "mean_absolute_difference_as_percent_of_the_mean_size": 7.1, "mean_absolute_difference_in_changes_between_members_as_percent_of_their_mean_size": 1.9}, "rev-vdW-DF2 against r²SCAN+rVV10": {"on_each_member's_sign": {"agree": 2, "disagree": 0}, "on_each_pair's_order": {"agree": 1, "disagree": 0}, "mean_difference": 0.03, "mean_absolute_difference_as_percent_of_the_mean_size": 7.7, "mean_absolute_difference_in_changes_between_members_as_percent_of_their_mean_size": 22.2}, "RPBE against r²SCAN+rVV10": {"on_each_member's_sign": {"agree": 2, "disagree": 0}, "on_each_pair's_order": {"agree": 1, "disagree": 0}, "mean_difference": 0.215, "mean_absolute_difference_as_percent_of_the_mean_size": 27.6, "mean_absolute_difference_in_changes_between_members_as_percent_of_their_mean_size": 53.7}, "ωB97M-V on a cluster against r²SCAN+rVV10": {"on_each_member's_sign": {"agree": 2, "disagree": 0}, "on_each_pair's_order": {"agree": 1, "disagree": 0}, "mean_difference": 0.05, "mean_absolute_difference_as_percent_of_the_mean_size": 6.4, "mean_absolute_difference_in_changes_between_members_as_percent_of_their_mean_size": 18.5}}}, {"quantity": "the largest rise on the whole way from the reactants to the products, any desorption included, in eV", "methods_and_checks": [{"for": ["0, (*N)₂(*NH)ZrF, bond to *NH (a back bond)", "2, (*N)ZrF₃, bond to *N (a back bond)"], "about": "Plane-wave PAW DFT on slabs in VASP 6.6.1, with no zero-point terms. A learned potential proposed the structures, r²SCAN+rVV10 converged them, and any other method is a single point on those. Where 17 saddles from the same search were set against experiments, mostly for small molecules on silicon and metals, r²SCAN+rVV10's energy from the gas was off by 0.38 eV on average (70% of their mean size), and too low in 16. Against seven measured activation energies of eliminations from silanes, halodisilanes and germanes in the gas, r²SCAN+rVV10 with zero-point terms was off by 0.18 eV on average (8%), and missed our mark on the changes between like reactions (0.28 eV off, or about 100% of their mean size). On those molecules ωB97M-V (7%) and CCSD(T) (5%) met our marks. The highest step of one atom's removal didn't predict the measured activation energies of eight whole etches of Si and SiO₂, and missed our mark. Three of those, all by halogens or their atoms, had a stage for which no path to a stable product was found, and the other five were off by 0.8 eV on average (about 80%). These checks, and any counts of repeated searches, are from calculations in our DFT code, another code. The quickest 26 of 28 steps that were searched afresh in both codes had the same sort of outcome, though in one a search found only a part of the path. Their r²SCAN+rVV10 barriers and other energies differed by a mean 0.018 eV (under 2%), and by at most 0.05 eV but for two reaction energies (0.13 and 0.28 eV), whose searches probably found different products. The other 2 weren't compared. RPBE has no dispersion term, so can put a state that dispersion binds, as it does a large adsorbed molecule, far too high. The methods' agreement is therefore also counted without it. A value “on a cluster” is a hybrid's on the slab, corrected to the named method on a cluster that is cut from it, and so isn't independent of that hybrid's."}, {"for": ["1, (*N)₂ZrF₂, bond to *N (a back bond)"], "about": "Plane-wave PAW DFT on slabs in VASP 6.6.1, with no zero-point terms. A learned potential proposed the structures, r²SCAN+rVV10 converged them, and any other method is a single point on those. Where 17 saddles from the same search were set against experiments, mostly for small molecules on silicon and metals, r²SCAN+rVV10's energy from the gas was off by 0.38 eV on average (70% of their mean size), and too low in 16. Against seven measured activation energies of eliminations from silanes, halodisilanes and germanes in the gas, r²SCAN+rVV10 with zero-point terms was off by 0.18 eV on average (8%), and missed our mark on the changes between like reactions (0.28 eV off, or about 100% of their mean size). On those molecules ωB97M-V (7%) and CCSD(T) (5%) met our marks. The highest step of one atom's removal didn't predict the measured activation energies of eight whole etches of Si and SiO₂, and missed our mark. Three of those, all by halogens or their atoms, had a stage for which no path to a stable product was found, and the other five were off by 0.8 eV on average (about 80%). These checks, and any counts of repeated searches, are from calculations in our DFT code, another code. The quickest 26 of 28 steps that were searched afresh in both codes had the same sort of outcome, though in one a search found only a part of the path. Their r²SCAN+rVV10 barriers and other energies differed by a mean 0.018 eV (under 2%), and by at most 0.05 eV but for two reaction energies (0.13 and 0.28 eV), whose searches probably found different products. The other 2 weren't compared. RPBE has no dispersion term, so can put a state that dispersion binds, as it does a large adsorbed molecule, far too high. The methods' agreement is therefore also counted without it."}], "members": [{"member": "0, (*N)₂(*NH)ZrF, bond to *NH (a back bond)", "note": "Its own record lists a doubt. The bond may stay as a dative one, so this is an addition across it. In its adsorbed complex a proton is shared or has passed to a base.", "r²SCAN+rVV10": 0.51, "HSE06-D3(BJ)": 0.57, "rev-vdW-DF2": 0.6, "RPBE": 0.87, "ωB97M-V on a cluster": 0.51}, {"member": "1, (*N)₂ZrF₂, bond to *N (a back bond)", "note": "Its value was withheld. In its adsorbed complex a proton is shared or has passed to a base."}, {"member": "2, (*N)ZrF₃, bond to *N (a back bond)", "note": "Its own record lists a doubt. It includes the relay's own desorption.", "r²SCAN+rVV10": 2.66, "HSE06-D3(BJ)": 2.47, "rev-vdW-DF2": 2.16, "RPBE": 1.12, "ωB97M-V on a cluster": 2.63}], "agreement": {"margin": 0.03, "all methods but RPBE and ωB97M-V on a cluster": {"on_each_member's_sign": {"agree": 2, "disagree": 0}, "on_each_pair's_order": {"agree": 1, "disagree": 0}}, "all methods": {"on_each_member's_sign": {"agree": 2, "disagree": 0}, "on_each_pair's_order": {"agree": 1, "disagree": 0}}, "HSE06-D3(BJ) against r²SCAN+rVV10": {"on_each_member's_sign": {"agree": 2, "disagree": 0}, "on_each_pair's_order": {"agree": 1, "disagree": 0}, "mean_difference": -0.065, "mean_absolute_difference_as_percent_of_the_mean_size": 7.9, "mean_absolute_difference_in_changes_between_members_as_percent_of_their_mean_size": 11.6}, "rev-vdW-DF2 against r²SCAN+rVV10": {"on_each_member's_sign": {"agree": 2, "disagree": 0}, "on_each_pair's_order": {"agree": 1, "disagree": 0}, "mean_difference": -0.205, "mean_absolute_difference_as_percent_of_the_mean_size": 18.6, "mean_absolute_difference_in_changes_between_members_as_percent_of_their_mean_size": 27.4}, "RPBE against r²SCAN+rVV10": {"on_each_member's_sign": {"agree": 2, "disagree": 0}, "on_each_pair's_order": {"agree": 1, "disagree": 0}, "mean_difference": -0.59, "mean_absolute_difference_as_percent_of_the_mean_size": 59.9, "mean_absolute_difference_in_changes_between_members_as_percent_of_their_mean_size": 88.4}, "ωB97M-V on a cluster against r²SCAN+rVV10": {"on_each_member's_sign": {"agree": 2, "disagree": 0}, "on_each_pair's_order": {"agree": 1, "disagree": 0}, "mean_difference": -0.015, "mean_absolute_difference_as_percent_of_the_mean_size": 0.9, "mean_absolute_difference_in_changes_between_members_as_percent_of_their_mean_size": 1.4}}}, {"quantity": "the saddle's energy from the gas, in eV", "methods_and_checks": [{"for": ["0, (*N)₂(*NH)ZrF, bond to *NH (a back bond)", "2, (*N)ZrF₃, bond to *N (a back bond)"], "about": "Plane-wave PAW DFT on slabs in VASP 6.6.1, with no zero-point terms. A learned potential proposed the structures, r²SCAN+rVV10 converged them, and any other method is a single point on those. Where 17 saddles from the same search were set against experiments, mostly for small molecules on silicon and metals, r²SCAN+rVV10's energy from the gas was off by 0.38 eV on average (70% of their mean size), and too low in 16. Against seven measured activation energies of eliminations from silanes, halodisilanes and germanes in the gas, r²SCAN+rVV10 with zero-point terms was off by 0.18 eV on average (8%), and missed our mark on the changes between like reactions (0.28 eV off, or about 100% of their mean size). On those molecules ωB97M-V (7%) and CCSD(T) (5%) met our marks. The highest step of one atom's removal didn't predict the measured activation energies of eight whole etches of Si and SiO₂, and missed our mark. Three of those, all by halogens or their atoms, had a stage for which no path to a stable product was found, and the other five were off by 0.8 eV on average (about 80%). These checks, and any counts of repeated searches, are from calculations in our DFT code, another code. The quickest 26 of 28 steps that were searched afresh in both codes had the same sort of outcome, though in one a search found only a part of the path. Their r²SCAN+rVV10 barriers and other energies differed by a mean 0.018 eV (under 2%), and by at most 0.05 eV but for two reaction energies (0.13 and 0.28 eV), whose searches probably found different products. The other 2 weren't compared. RPBE has no dispersion term, so can put a state that dispersion binds, as it does a large adsorbed molecule, far too high. The methods' agreement is therefore also counted without it. A value “on a cluster” is a hybrid's on the slab, corrected to the named method on a cluster that is cut from it, and so isn't independent of that hybrid's."}, {"for": ["1, (*N)₂ZrF₂, bond to *N (a back bond)"], "about": "Plane-wave PAW DFT on slabs in VASP 6.6.1, with no zero-point terms. A learned potential proposed the structures, r²SCAN+rVV10 converged them, and any other method is a single point on those. Where 17 saddles from the same search were set against experiments, mostly for small molecules on silicon and metals, r²SCAN+rVV10's energy from the gas was off by 0.38 eV on average (70% of their mean size), and too low in 16. Against seven measured activation energies of eliminations from silanes, halodisilanes and germanes in the gas, r²SCAN+rVV10 with zero-point terms was off by 0.18 eV on average (8%), and missed our mark on the changes between like reactions (0.28 eV off, or about 100% of their mean size). On those molecules ωB97M-V (7%) and CCSD(T) (5%) met our marks. The highest step of one atom's removal didn't predict the measured activation energies of eight whole etches of Si and SiO₂, and missed our mark. Three of those, all by halogens or their atoms, had a stage for which no path to a stable product was found, and the other five were off by 0.8 eV on average (about 80%). These checks, and any counts of repeated searches, are from calculations in our DFT code, another code. The quickest 26 of 28 steps that were searched afresh in both codes had the same sort of outcome, though in one a search found only a part of the path. Their r²SCAN+rVV10 barriers and other energies differed by a mean 0.018 eV (under 2%), and by at most 0.05 eV but for two reaction energies (0.13 and 0.28 eV), whose searches probably found different products. The other 2 weren't compared. RPBE has no dispersion term, so can put a state that dispersion binds, as it does a large adsorbed molecule, far too high. The methods' agreement is therefore also counted without it."}], "members": [{"member": "0, (*N)₂(*NH)ZrF, bond to *NH (a back bond)", "note": "Its own record lists a doubt. The bond may stay as a dative one, so this is an addition across it. In its adsorbed complex a proton is shared or has passed to a base.", "r²SCAN+rVV10": -0.99, "HSE06-D3(BJ)": -0.76, "rev-vdW-DF2": -0.8, "RPBE": 0.15, "ωB97M-V on a cluster": -0.72}, {"member": "1, (*N)₂ZrF₂, bond to *N (a back bond)", "note": "The path rises with no saddle. In its adsorbed complex a proton is shared or has passed to a base."}, {"member": "2, (*N)ZrF₃, bond to *N (a back bond)", "note": "Its own record lists a doubt.", "r²SCAN+rVV10": -0.58, "HSE06-D3(BJ)": -0.37, "rev-vdW-DF2": -0.45, "RPBE": 0.45, "ωB97M-V on a cluster": -0.31}], "agreement": {"margin": 0.03, "all methods but RPBE and ωB97M-V on a cluster": {"on_each_member's_sign": {"agree": 2, "disagree": 0}, "on_each_pair's_order": {"agree": 1, "disagree": 0}}, "all methods": {"on_each_member's_sign": {"agree": 0, "disagree": 2}, "on_each_pair's_order": {"agree": 1, "disagree": 0}}, "HSE06-D3(BJ) against r²SCAN+rVV10": {"on_each_member's_sign": {"agree": 2, "disagree": 0}, "on_each_pair's_order": {"agree": 1, "disagree": 0}, "mean_difference": 0.22, "mean_absolute_difference_as_percent_of_the_mean_size": 28.0, "mean_absolute_difference_in_changes_between_members_as_percent_of_their_mean_size": 4.9}, "rev-vdW-DF2 against r²SCAN+rVV10": {"on_each_member's_sign": {"agree": 2, "disagree": 0}, "on_each_pair's_order": {"agree": 1, "disagree": 0}, "mean_difference": 0.16, "mean_absolute_difference_as_percent_of_the_mean_size": 20.4, "mean_absolute_difference_in_changes_between_members_as_percent_of_their_mean_size": 14.6}, "RPBE against r²SCAN+rVV10": {"on_each_member's_sign": {"agree": 0, "disagree": 2}, "on_each_pair's_order": {"agree": 1, "disagree": 0}, "mean_difference": 1.08, "mean_absolute_difference_as_percent_of_the_mean_size": 138.2, "mean_absolute_difference_in_changes_between_members_as_percent_of_their_mean_size": 26.8}, "ωB97M-V on a cluster against r²SCAN+rVV10": {"on_each_member's_sign": {"agree": 2, "disagree": 0}, "on_each_pair's_order": {"agree": 1, "disagree": 0}, "mean_difference": 0.27, "mean_absolute_difference_as_percent_of_the_mean_size": 34.4, "mean_absolute_difference_in_changes_between_members_as_percent_of_their_mean_size": 0.0}}}, {"quantity": "the adsorption energy, in eV", "methods_and_checks": [{"for": ["0, (*N)₂(*NH)ZrF, bond to *NH (a back bond)", "2, (*N)ZrF₃, bond to *N (a back bond)"], "about": "Plane-wave PAW DFT on slabs in VASP 6.6.1, with no zero-point terms. A learned potential proposed the structures, r²SCAN+rVV10 converged them, and any other method is a single point on those. Where 17 saddles from the same search were set against experiments, mostly for small molecules on silicon and metals, r²SCAN+rVV10's energy from the gas was off by 0.38 eV on average (70% of their mean size), and too low in 16. Against seven measured activation energies of eliminations from silanes, halodisilanes and germanes in the gas, r²SCAN+rVV10 with zero-point terms was off by 0.18 eV on average (8%), and missed our mark on the changes between like reactions (0.28 eV off, or about 100% of their mean size). On those molecules ωB97M-V (7%) and CCSD(T) (5%) met our marks. The highest step of one atom's removal didn't predict the measured activation energies of eight whole etches of Si and SiO₂, and missed our mark. Three of those, all by halogens or their atoms, had a stage for which no path to a stable product was found, and the other five were off by 0.8 eV on average (about 80%). These checks, and any counts of repeated searches, are from calculations in our DFT code, another code. The quickest 26 of 28 steps that were searched afresh in both codes had the same sort of outcome, though in one a search found only a part of the path. Their r²SCAN+rVV10 barriers and other energies differed by a mean 0.018 eV (under 2%), and by at most 0.05 eV but for two reaction energies (0.13 and 0.28 eV), whose searches probably found different products. The other 2 weren't compared. RPBE has no dispersion term, so can put a state that dispersion binds, as it does a large adsorbed molecule, far too high. The methods' agreement is therefore also counted without it. A value “on a cluster” is a hybrid's on the slab, corrected to the named method on a cluster that is cut from it, and so isn't independent of that hybrid's."}, {"for": ["1, (*N)₂ZrF₂, bond to *N (a back bond)"], "about": "Plane-wave PAW DFT on slabs in VASP 6.6.1, with no zero-point terms. A learned potential proposed the structures, r²SCAN+rVV10 converged them, and any other method is a single point on those. Where 17 saddles from the same search were set against experiments, mostly for small molecules on silicon and metals, r²SCAN+rVV10's energy from the gas was off by 0.38 eV on average (70% of their mean size), and too low in 16. Against seven measured activation energies of eliminations from silanes, halodisilanes and germanes in the gas, r²SCAN+rVV10 with zero-point terms was off by 0.18 eV on average (8%), and missed our mark on the changes between like reactions (0.28 eV off, or about 100% of their mean size). On those molecules ωB97M-V (7%) and CCSD(T) (5%) met our marks. The highest step of one atom's removal didn't predict the measured activation energies of eight whole etches of Si and SiO₂, and missed our mark. Three of those, all by halogens or their atoms, had a stage for which no path to a stable product was found, and the other five were off by 0.8 eV on average (about 80%). These checks, and any counts of repeated searches, are from calculations in our DFT code, another code. The quickest 26 of 28 steps that were searched afresh in both codes had the same sort of outcome, though in one a search found only a part of the path. Their r²SCAN+rVV10 barriers and other energies differed by a mean 0.018 eV (under 2%), and by at most 0.05 eV but for two reaction energies (0.13 and 0.28 eV), whose searches probably found different products. The other 2 weren't compared. RPBE has no dispersion term, so can put a state that dispersion binds, as it does a large adsorbed molecule, far too high. The methods' agreement is therefore also counted without it."}], "members": [{"member": "0, (*N)₂(*NH)ZrF, bond to *NH (a back bond)", "note": "Its own record lists a doubt. The bond may stay as a dative one, so this is an addition across it. In its adsorbed complex a proton is shared or has passed to a base.", "r²SCAN+rVV10": -1.5, "HSE06-D3(BJ)": -1.33, "rev-vdW-DF2": -1.4, "RPBE": -0.72, "ωB97M-V on a cluster": -1.2}, {"member": "1, (*N)₂ZrF₂, bond to *N (a back bond)", "note": "Its own record lists a doubt. In its adsorbed complex a proton is shared or has passed to a base.", "r²SCAN+rVV10": -1.6, "HSE06-D3(BJ)": -1.41, "rev-vdW-DF2": -1.5, "RPBE": -0.72}, {"member": "2, (*N)ZrF₃, bond to *N (a back bond)", "note": "Its own record lists a doubt.", "r²SCAN+rVV10": -1.63, "HSE06-D3(BJ)": -1.47, "rev-vdW-DF2": -1.47, "RPBE": -0.67, "ωB97M-V on a cluster": -1.47}], "agreement": {"margin": 0.03, "all methods but RPBE and ωB97M-V on a cluster": {"on_each_member's_sign": {"agree": 3, "disagree": 0}, "on_each_pair's_order": {"agree": 2, "disagree": 0, "too_close_to_tell": 1}}, "all methods": {"on_each_member's_sign": {"agree": 3, "disagree": 0}, "on_each_pair's_order": {"agree": 0, "disagree": 2, "too_close_to_tell": 1}}, "HSE06-D3(BJ) against r²SCAN+rVV10": {"on_each_member's_sign": {"agree": 3, "disagree": 0}, "on_each_pair's_order": {"agree": 2, "disagree": 0, "too_close_to_tell": 1}, "mean_difference": 0.173, "mean_absolute_difference_as_percent_of_the_mean_size": 11.0, "mean_absolute_difference_in_changes_between_members_as_percent_of_their_mean_size": 23.1}, "rev-vdW-DF2 against r²SCAN+rVV10": {"on_each_member's_sign": {"agree": 3, "disagree": 0}, "on_each_pair's_order": {"agree": 2, "disagree": 0, "too_close_to_tell": 1}, "mean_difference": 0.12, "mean_absolute_difference_as_percent_of_the_mean_size": 7.6, "mean_absolute_difference_in_changes_between_members_as_percent_of_their_mean_size": 46.2}, "RPBE against r²SCAN+rVV10": {"on_each_member's_sign": {"agree": 3, "disagree": 0}, "on_each_pair's_order": {"agree": 0, "disagree": 1, "too_close_to_tell": 2}, "mean_difference": 0.873, "mean_absolute_difference_as_percent_of_the_mean_size": 55.4, "mean_absolute_difference_in_changes_between_members_as_percent_of_their_mean_size": 138.5}, "ωB97M-V on a cluster against r²SCAN+rVV10": {"on_each_member's_sign": {"agree": 2, "disagree": 0}, "on_each_pair's_order": {"agree": 1, "disagree": 0}, "mean_difference": 0.23, "mean_absolute_difference_as_percent_of_the_mean_size": 14.7, "mean_absolute_difference_in_changes_between_members_as_percent_of_their_mean_size": 107.7}}}, {"quantity": "the reaction energy, in eV", "methods_and_checks": [{"for": ["0, (*N)₂(*NH)ZrF, bond to *NH (a back bond)", "2, (*N)ZrF₃, bond to *N (a back bond)"], "about": "Plane-wave PAW DFT on slabs in VASP 6.6.1, with no zero-point terms. A learned potential proposed the structures, r²SCAN+rVV10 converged them, and any other method is a single point on those. Where 17 saddles from the same search were set against experiments, mostly for small molecules on silicon and metals, r²SCAN+rVV10's energy from the gas was off by 0.38 eV on average (70% of their mean size), and too low in 16. Against seven measured activation energies of eliminations from silanes, halodisilanes and germanes in the gas, r²SCAN+rVV10 with zero-point terms was off by 0.18 eV on average (8%), and missed our mark on the changes between like reactions (0.28 eV off, or about 100% of their mean size). On those molecules ωB97M-V (7%) and CCSD(T) (5%) met our marks. The highest step of one atom's removal didn't predict the measured activation energies of eight whole etches of Si and SiO₂, and missed our mark. Three of those, all by halogens or their atoms, had a stage for which no path to a stable product was found, and the other five were off by 0.8 eV on average (about 80%). These checks, and any counts of repeated searches, are from calculations in our DFT code, another code. The quickest 26 of 28 steps that were searched afresh in both codes had the same sort of outcome, though in one a search found only a part of the path. Their r²SCAN+rVV10 barriers and other energies differed by a mean 0.018 eV (under 2%), and by at most 0.05 eV but for two reaction energies (0.13 and 0.28 eV), whose searches probably found different products. The other 2 weren't compared. RPBE has no dispersion term, so can put a state that dispersion binds, as it does a large adsorbed molecule, far too high. The methods' agreement is therefore also counted without it. A value “on a cluster” is a hybrid's on the slab, corrected to the named method on a cluster that is cut from it, and so isn't independent of that hybrid's."}, {"for": ["1, (*N)₂ZrF₂, bond to *N (a back bond)"], "about": "Plane-wave PAW DFT on slabs in VASP 6.6.1, with no zero-point terms. A learned potential proposed the structures, r²SCAN+rVV10 converged them, and any other method is a single point on those. Where 17 saddles from the same search were set against experiments, mostly for small molecules on silicon and metals, r²SCAN+rVV10's energy from the gas was off by 0.38 eV on average (70% of their mean size), and too low in 16. Against seven measured activation energies of eliminations from silanes, halodisilanes and germanes in the gas, r²SCAN+rVV10 with zero-point terms was off by 0.18 eV on average (8%), and missed our mark on the changes between like reactions (0.28 eV off, or about 100% of their mean size). On those molecules ωB97M-V (7%) and CCSD(T) (5%) met our marks. The highest step of one atom's removal didn't predict the measured activation energies of eight whole etches of Si and SiO₂, and missed our mark. Three of those, all by halogens or their atoms, had a stage for which no path to a stable product was found, and the other five were off by 0.8 eV on average (about 80%). These checks, and any counts of repeated searches, are from calculations in our DFT code, another code. The quickest 26 of 28 steps that were searched afresh in both codes had the same sort of outcome, though in one a search found only a part of the path. Their r²SCAN+rVV10 barriers and other energies differed by a mean 0.018 eV (under 2%), and by at most 0.05 eV but for two reaction energies (0.13 and 0.28 eV), whose searches probably found different products. The other 2 weren't compared. RPBE has no dispersion term, so can put a state that dispersion binds, as it does a large adsorbed molecule, far too high. The methods' agreement is therefore also counted without it."}], "members": [{"member": "0, (*N)₂(*NH)ZrF, bond to *NH (a back bond)", "note": "Its own record lists a doubt. The bond may stay as a dative one, so this is an addition across it. In its adsorbed complex a proton is shared or has passed to a base.", "r²SCAN+rVV10": -1.77, "HSE06-D3(BJ)": -1.57, "rev-vdW-DF2": -1.57, "RPBE": -1.06, "ωB97M-V on a cluster": -1.7}, {"member": "1, (*N)₂ZrF₂, bond to *N (a back bond)", "note": "Its own record lists a doubt. In its adsorbed complex a proton is shared or has passed to a base. It's to the lowest product found, which is at another bond or site than the path. The lowest product also has Zr85–N148 formed, and Zr85–N100 and Zr85–N103 parted, which its energy includes.", "r²SCAN+rVV10": -1.42, "HSE06-D3(BJ)": -1.27, "rev-vdW-DF2": -1.32, "RPBE": -1.25}, {"member": "2, (*N)ZrF₃, bond to *N (a back bond)", "note": "Its own record lists a doubt.", "r²SCAN+rVV10": 0.33, "HSE06-D3(BJ)": 0.51, "rev-vdW-DF2": 0.17, "RPBE": -0.7, "ωB97M-V on a cluster": 0.51}], "agreement": {"margin": 0.03, "all methods but RPBE and ωB97M-V on a cluster": {"on_each_member's_sign": {"agree": 3, "disagree": 0}, "on_each_pair's_order": {"agree": 3, "disagree": 0}}, "all methods": {"on_each_member's_sign": {"agree": 2, "disagree": 1}, "on_each_pair's_order": {"agree": 2, "disagree": 1}}, "HSE06-D3(BJ) against r²SCAN+rVV10": {"on_each_member's_sign": {"agree": 3, "disagree": 0}, "on_each_pair's_order": {"agree": 3, "disagree": 0}, "mean_difference": 0.177, "mean_absolute_difference_as_percent_of_the_mean_size": 15.1, "mean_absolute_difference_in_changes_between_members_as_percent_of_their_mean_size": 2.4}, "rev-vdW-DF2 against r²SCAN+rVV10": {"on_each_member's_sign": {"agree": 3, "disagree": 0}, "on_each_pair's_order": {"agree": 3, "disagree": 0}, "mean_difference": 0.0467, "mean_absolute_difference_as_percent_of_the_mean_size": 13.1, "mean_absolute_difference_in_changes_between_members_as_percent_of_their_mean_size": 17.1}, "RPBE against r²SCAN+rVV10": {"on_each_member's_sign": {"agree": 2, "disagree": 1}, "on_each_pair's_order": {"agree": 2, "disagree": 1}, "mean_difference": -0.05, "mean_absolute_difference_as_percent_of_the_mean_size": 54.3, "mean_absolute_difference_in_changes_between_members_as_percent_of_their_mean_size": 82.9}, "ωB97M-V on a cluster against r²SCAN+rVV10": {"on_each_member's_sign": {"agree": 2, "disagree": 0}, "on_each_pair's_order": {"agree": 1, "disagree": 0}, "mean_difference": 0.125, "mean_absolute_difference_as_percent_of_the_mean_size": 11.9, "mean_absolute_difference_in_changes_between_members_as_percent_of_their_mean_size": 5.2}}}]}